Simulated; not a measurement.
{"formula": "La2YMg", "space_group": "I4/mmm", "property": "Bader charges", "method": {"name": "r²SCAN, with Bader's analysis of the density", "program": "our DFT code", "known_error": "In our tests on over 100 crystals, our DFT code's and VASP's mean charges of an element differed by 0.01 e in the median, and by about 0.3 e at most, in perchlorates, where our DFT code's match a calculation with all the electrons."}, "notes": ["Sites are numbered by element in the order of the structure's list, and are given only where an element's atoms differ by 0.05 e or more.", "A Bader charge is not an oxidation state: in a salt it's usually smaller, and in an alloy it also counts how the atoms share the space.", "Our own script averages the atoms' charges, and gives any maximum of the density on a bond between two like atoms of a non-metal or metalloid to those atoms.", "The remaining notes are on the crystal's structure and ground state.", "r²SCAN can give a metal moments that are too large, or that the real one lacks, and can choose the wrong order."], "caution": "Some of these results are doubtful; see the notes after them.", "structure": {"cell": {"a": 5.418, "c": 18.4}, "sites": [["La", "4c", 0, 0.5, 0], ["La", "4e", 0, 0, 0.139], ["Y", "4e", 0, 0, 0.3579], ["Mg", "4d", 0, 0.5, 0.25]], "relaxed_in": "r²SCAN", "starting_structure": "a calculated one from the Alexandria database"}, "values": {"mean_charges_e": null}, "ground_state": {"method": "r²SCAN", "program": "our DFT code", "energy_above_hull_meV_per_atom": 16, "magnetic_order": "antiferromagnetic"}, "notes_on_the_results": {"notes": ["A run for this analysis departs from the ground state's: a moment differs by 0.22 μB. So one of the two isn't converged, or they are in different states. For that reason its figures, which follow, don't count as the crystal's values.", "Bader charges, in e, as each element's mean: La +0.14, Y +0.49 and Mg −0.77.", "Where an element's atoms differ, their charges by site are: La1 +0.01 and La2 +0.27.", "The atoms' regions have mean volumes, in Å³, of: La 37.0, Y 30.3 and Mg 30.9."]}, "run_times": {"this_property": ["Our DFT code, r²SCAN single point with Bader charges, 2 runs (16 atoms, 200 k-points, spin-polarised): 94 to 98 s each on 16 vCPUs (AMD EPYC)."]}}